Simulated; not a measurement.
{"material": "amorphous Zr₆₄Si₃₆ oxide", "family": "amorphous high-κ oxides", "design": {"base": "Zr", "second": "Si", "second_percent": 36, "third": null, "third_percent": 0, "fourth": null, "fourth_percent": 0, "nitrogen": 0}, "nominal_atomic_percent": {"O": 66.67, "Si": 12.0, "Zr": 21.33}, "method": "One cell of this glass, which learned potentials quenched from the melt and DFT then relaxed. One cell's values scatter about the glass's. Springs kept the hot anions from pairing. So fast a quench leaves more disorder than a real glass has, and the composition may really crystallise or unmix. VASP then calculated the cells in r²SCAN+rVV10 at one k-point, without spin. A cell counts as relaxed if no force is over 0.15 eV/Å. A learned potential proposes how the ions follow a strain or a field, and directions in which it slides are pinned. That can leave one cell's modulus a fifth too high. The moduli are Voigt's averages, an upper bound. Neighbours are counted within 1.32 times the cation's usual distance to its three nearest anions, and their means are over the cations. The mean bond length averages each kind of bond's median. The formation energy is from the elements' crystals and molecules, whose runs had their own cutoff and k-meshes, with no correction. The electrons' responses are plain r²SCAN's. The spectrum is of independent electrons on a finer mesh, with the empty bands raised by HSE06's shift. Tauc's line is fitted where α is 30,000 to 200,000 per cm, and no gap is given where it ends well below the cells' lowest transitions. The index is at 633 nm, from ε∞ in a finite field, with that spectrum's dispersion.", "check_against_measurements": {"summary": "Against measurements on dense films and bulk glasses of oxides and oxynitrides, this method's mean error, and its root-mean-square error in a change, were: density 1% low and 5% (45 cases); Young's modulus 18% low and 21% (29 cases); index 1% high and 3% (34 cases); dielectric constant κ 3% low and 37% (76 cases); Tauc gap 13% low and 23% (31 cases, and 1 with no value). Over amorphous materials of all sorts, they were 1% high and 2% for 50 bond lengths, and 1% high and 13% for 53 coordination numbers. No formation energy or thermal conductivity was compared.", "properties": {"density": {"bar": "met", "least_change_taken_as_resolved": "12%"}, "Young's modulus": {"bar": "missed, with an error in a change of 21% (23% among films), against a bar of 11% and 64% for predicting no change", "least_change_taken_as_resolved": "26%"}, "refractive index": {"bar": "missed, with an error in a change of 4.1% among films, against a bar of 3.5% and 19% for predicting no change", "least_change_taken_as_resolved": "7%"}, "dielectric constant κ": {"bar": "missed, with an error in a change of 37% (45% among films), against a bar of 15% and 90% for predicting no change", "least_change_taken_as_resolved": "57%"}, "Tauc gap": {"bar": "missed, with an error in a change of 23%, against a bar of 9% and 39% for predicting no change", "least_change_taken_as_resolved": "26%"}, "mean bond length": {"bar": "missed, with an error in a change of 2.7% among films, against a bar of 2% and 22% for predicting no change", "least_change_taken_as_resolved": "4%"}, "mean coordination number": {"bar": "missed, with an error in a change of 13% (15% among films), against a bar of 10% and 69% for predicting no change", "least_change_taken_as_resolved": "17%"}}}, "known_limit": "In the comparison with measurements, five of nine films with much La or Zr had a calculated κ of 1.6 to 1.8 times the measured one, though two of LaLuO₃ had a third too little. So a rise in κ that comes from adding either may not be real.", "atoms_in_the_cell": {"O": 66, "Si": 12, "Zr": 21}, "density_g_per_cm3": 4.352, "youngs_modulus_gpa": 91.227, "mean_coordination": 5.394, "mean_bond_length_angstrom": 1.986, "formation_energy_ev_per_atom": -3.368, "static_dielectric_constant": 14.567, "refractive_index": 1.947, "tauc_gap_ev": 5.308, "bulk_modulus_gpa": 66.477, "shear_modulus_gpa": 35.88, "electronic_dielectric_constant": 3.683, "hse06_gap_between_levels_at_gamma_ev": 5.244, "failures": [], "structure_from_the_learned_potential": {"cubic_cell_side_angstrom": 10.856, "positions_angstrom": {"O": [[8.205, 1.512, 0.223], [6.815, 9.988, 1.727], [8.16, 6.827, 7.107], [6.149, 5.997, 2.782], [5.106, 1.541, 1.269], [7.037, 0.644, 5.178], [8.704, 1.085, 3.25], [8.701, 5.763, 3.647], [2.829, 8.234, 1.677], [5.869, 2.683, 6.725], [2.316, 8.168, 9.249], [7.252, 6.559, 10.53], [2.977, 10.649, 8.982], [3.151, 2.168, 8.026], [10.668, 6.252, 8.327], [0.411, 2.628, 3.758], [0.128, 10.623, 3.832], [3.078, 2.627, 2.355], [1.943, 9.035, 6.68], [3.063, 1.837, 10.611], [1.468, 6.159, 0.025], [9.803, 5.361, 0.006], [3.357, 4.386, 6.605], [1.869, 6.511, 6.804], [5.497, 3.402, 3.376], [6.832, 8.335, 5.248], [1.069, 3.015, 6.459], [4.908, 8.476, 3.298], [9.722, 0.09, 8.943], [2.501, 10.808, 4.855], [0.254, 1.758, 1.333], [2.395, 7.899, 4.351], [10.184, 2.538, 9.684], [5.297, 1.242, 9.22], [7.213, 10.339, 9.4], [1.546, 4.331, 8.412], [5.843, 7.878, 8.503], [9.996, 8.985, 7.539], [4.143, 7.518, 6.18], [0.224, 5.215, 4.671], [6.956, 4.053, 0.89], [9.617, 1.386, 5.679], [4.725, 0.032, 3.879], [8.607, 9.502, 3.966], [10.79, 6.582, 2.27], [4.167, 5.437, 9.285], [2.877, 0.017, 1.644], [4.259, 4.739, 1.261], [3.591, 2.163, 5.184], [7.687, 4.517, 9.049], [0.832, 4.262, 1.642], [7.822, 9.942, 7.134], [8.585, 8.408, 9.552], [9.549, 3.951, 7.078], [10.246, 7.55, 4.808], [4.724, 0.072, 6.526], [4.972, 7.145, 0.5], [3.636, 5.014, 3.689], [6.165, 5.201, 6.127], [0.748, 0.654, 7.172], [9.657, 10.148, 1.541], [7.853, 3.198, 4.768], [9.263, 3.53, 2.015], [4.889, 9.78, 10.732], [0.931, 10.135, 10.387], [8.019, 1.961, 7.755]], "Si": [[9.556, 10.517, 3.092], [0.287, 5.636, 0.975], [3.49, 1.484, 1.28], [8.279, 1.613, 4.742], [2.552, 7.733, 5.963], [10.844, 3.038, 2.274], [8.685, 9.723, 8.535], [10.233, 6.275, 3.784], [2.388, 3.386, 7.394], [4.095, 3.861, 2.616], [3.968, 0.61, 5.217], [3.653, 1.228, 9.216]], "Zr": [[0.823, 1.216, 5.059], [8.871, 6.413, 9.073], [8.863, 8.436, 5.864], [6.501, 9.792, 3.701], [6.4, 8.401, 10.266], [3.093, 9.474, 3.269], [5.986, 7.186, 6.651], [7.526, 3.881, 7.049], [2.305, 6.153, 9.079], [6.41, 0.682, 7.431], [8.703, 3.499, 10.794], [4.772, 3.807, 5.397], [0.336, 5.129, 6.643], [10.092, 1.984, 7.758], [1.054, 9.798, 8.22], [2.886, 9.35, 10.795], [10.269, 0.517, 0.108], [4.344, 6.705, 2.441], [6.435, 0.516, 0.272], [5.621, 5.333, 10.658], [7.413, 4.436, 2.936]]}}, "structure_relaxed_by_dft": {"cubic_cell_side_angstrom": 10.808, "positions_angstrom": {"O": [[8.189, 1.497, 0.239], [6.801, 9.879, 1.63], [8.145, 6.769, 7.077], [6.08, 5.957, 2.849], [5.051, 1.527, 1.267], [7.01, 0.618, 5.163], [8.66, 1.036, 3.233], [8.647, 5.798, 3.639], [2.8, 8.186, 1.651], [5.819, 2.669, 6.682], [2.327, 8.132, 9.133], [7.324, 6.551, 10.658], [2.956, 10.614, 8.929], [3.138, 2.189, 7.956], [10.642, 6.275, 8.332], [0.414, 2.592, 3.749], [0.147, 10.539, 3.824], [3.019, 2.611, 2.332], [1.872, 9.008, 6.58], [3.014, 1.867, 10.537], [1.498, 6.168, 0.039], [9.785, 5.332, 0.011], [3.292, 4.397, 6.521], [1.843, 6.483, 6.746], [5.451, 3.364, 3.354], [6.781, 8.3, 5.238], [1.013, 3.021, 6.402], [4.895, 8.448, 3.229], [9.674, 0.115, 8.881], [2.504, 10.737, 4.814], [0.281, 1.746, 1.319], [2.459, 7.805, 4.298], [10.146, 2.548, 9.651], [5.266, 1.257, 9.187], [7.185, 10.3, 9.357], [1.496, 4.314, 8.352], [5.947, 7.734, 8.605], [9.94, 8.964, 7.481], [4.12, 7.548, 6.257], [0.207, 5.125, 4.602], [6.915, 4.025, 0.908], [9.573, 1.376, 5.666], [4.729, 0.036, 3.846], [8.585, 9.386, 3.909], [10.748, 6.592, 2.258], [4.151, 5.408, 9.215], [2.836, 0.003, 1.598], [4.262, 4.708, 1.21], [3.54, 2.151, 5.16], [7.554, 4.546, 9.059], [0.852, 4.264, 1.654], [7.75, 9.857, 7.103], [8.615, 8.399, 9.556], [9.47, 3.987, 7.101], [10.278, 7.471, 4.861], [4.689, 0.063, 6.508], [4.972, 7.115, 0.509], [3.578, 4.976, 3.635], [6.096, 5.198, 6.133], [0.766, 0.679, 7.151], [9.642, 10.068, 1.514], [7.81, 3.185, 4.748], [9.237, 3.511, 2.02], [4.87, 9.742, 10.668], [0.924, 10.046, 10.323], [7.971, 1.974, 7.741]], "Si": [[9.535, 10.431, 3.068], [0.31, 5.634, 0.975], [3.431, 1.478, 1.25], [8.241, 1.598, 4.72], [2.541, 7.705, 5.924], [0.016, 3.024, 2.27], [8.643, 9.685, 8.496], [10.199, 6.249, 3.767], [2.343, 3.386, 7.321], [4.065, 3.83, 2.561], [3.962, 0.606, 5.183], [3.621, 1.246, 9.151]], "Zr": [[0.843, 1.196, 5.05], [8.84, 6.407, 9.074], [8.822, 8.373, 5.827], [6.484, 9.709, 3.654], [6.462, 8.383, 10.386], [3.078, 9.44, 3.229], [5.962, 7.174, 6.705], [7.448, 3.886, 7.051], [2.286, 6.12, 9.018], [6.385, 0.666, 7.394], [8.665, 3.487, 10.78], [4.731, 3.81, 5.351], [0.284, 5.159, 6.584], [10.054, 2.008, 7.728], [1.047, 9.75, 8.168], [2.895, 9.265, 10.712], [10.242, 0.501, 0.095], [4.27, 6.658, 2.424], [6.394, 0.55, 0.244], [5.653, 5.326, 10.563], [7.367, 4.439, 2.947]]}}, "run_times": ["melt and quench on the learned potential PET-MAD-S 1.6 (with VASP's single points, to correct its pressure), 6 runs (99 to 102 atoms): 3,391 to 7,333 s each on 4 vCPUs (AMD EPYC, Intel Xeon).", "r²SCAN+rVV10 relaxation in VASP, 6 runs (99 to 102 atoms): 385 to 1,460 s each on 16 vCPUs (AMD EPYC).", "r²SCAN response to a field in VASP, 4 runs (99 to 102 atoms): 838 to 2,083 s each on 16 vCPUs (AMD EPYC, Intel Xeon).", "r²SCAN+rVV10 force constants in VASP, 4 runs (99 to 102 atoms): 378 to 814 s each on 16 vCPUs (AMD EPYC, Intel Xeon).", "r²SCAN+rVV10 elastic constants in VASP, 6 runs (99 to 102 atoms): 759 to 1,313 s each on 16 vCPUs (AMD EPYC).", "HSE06 levels in VASP, 4 runs (99 to 102 atoms): 153 to 330 s each on 16 vCPUs (AMD EPYC, Intel Xeon).", "r²SCAN optical spectrum in VASP, 4 runs (99 to 102 atoms): 427 to 929 s each on 16 vCPUs (AMD EPYC, Intel Xeon)."]}